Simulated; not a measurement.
{"formula": "MgCo3B2", "space_group": "P6/mmm", "property": "orbital make-up of the electronic states", "method": {"name": "r²SCAN, with Löwdin's projections of the states", "program": "our DFT code", "known_error": "In our tests on 61 crystals, our DFT code and VASP agreed within 0.05 eV on a centre and 1 point on a share nine times in ten, but another choice of orbitals often changes a share by 10 to 60% of itself, and typically moves a centre by 0.1 eV, or by 0.3 for an early metal's d and 0.7 for a metal's p."}, "notes": ["Our DFT code projects the states on free atoms' orbitals, made orthogonal by Löwdin's method, and our own script averages over energy, so counts and shares are approximate.", "A shell's centre is the mean energy of the middle 80% of its filled states, over all its element's atoms, and its marks are the means around their 10% and 90% points. Its count includes its share of the bonds, so a formally empty shell has one too.", "Energies are from the Fermi level, and states are counted down to −12 eV, or −17 for B 2p. A shell may have gaps between its marks, so its centre is a mean and needn't be a level. Weight in a distant band can pull a mark far out, and the centre too.", "Densities of states are of both spins, and are converged to about 5%, except beside narrow peaks and in dips. Those at the Fermi level are averaged over about 0.1 eV, so beside a steep edge they take in its tail.", "The rest of the states lies in shells that aren't named, such as most elements' outer s, or in no orbital, as between the atoms. Most metals' empty p shells aren't projected on, so their neighbours' counts and shares take in part of that weight.", "The remaining notes are on the crystal's structure and ground state.", "r²SCAN puts the magnetic metals Cr, Fe and Co too low in energy beside many of their compounds, so one that has been made can seem unstable, most of all where that element is among its competing phases."], "caution": "The crystal's structure or ground state is in some doubt; see the notes after the results.", "values": {"filled_shells": {"Co 3d": {"electrons_per_atom": 7.9, "centre_eV": -2.12, "lower_mark_eV": -4.8, "upper_mark_eV": -0.7}, "B 2p": {"electrons_per_atom": 2.7, "centre_eV": -4.43, "lower_mark_eV": -7.3, "upper_mark_eV": -2.0}}, "states_at_the_fermi_level_per_eV_per_atom": 0.26, "mean_states_per_eV_per_atom_in_ranges_from_the_fermi_level": {"−1.5 to 0 eV": 1.24, "−0.3 to 0 eV": 0.3, "0 to 0.3 eV": 0.29, "0 to 1.5 eV": 0.41}, "shares_at_the_fermi_level_percent": {"Co 3d": 75, "B 2p": 11, "the rest": 13}, "states_at_the_fermi_level_per_eV_per_atom_of_its_element": {"Co 3d": 0.39, "B 2p": 0.088}}, "structure": {"cell": {"a": 5.042, "c": 2.702}, "sites": [["Mg", "1a", 0, 0, 0], ["Co", "3g", 0.5, 0, 0.5], ["B", "2c", "1/3", "2/3", 0]], "relaxed_in": "r²SCAN", "starting_structure": "a calculated one, made by putting other elements into a structure from the Materials Project or the Crystallography Open Database and relaxing it with the learned potential PET-OMat"}, "ground_state": {"method": "r²SCAN", "program": "our DFT code", "energy_above_hull_meV_per_atom": 24, "magnetic_order": "none"}, "notes_on_the_results": {"notes": ["Within 1.5 eV of the Fermi level the density of states, per eV and atom and averaged over about 0.1 eV, is highest (2.24) at −0.85 eV. It stays above half of that from −1.58 to −0.58 eV, which reaches beyond those 1.5 eV. Within 1.5 eV of the Fermi level it is lowest (0.26) at +0.05 eV.", "The remaining notes are on the crystal's structure and ground state.", "Another structure of this formula, one built by analogy with a form of MgNi₃B₂, in space group P6_422, lies 16 meV per atom below the crystal."]}, "run_times": {"this_property": ["Our DFT code, r²SCAN single point with density of states (6 atoms, 832 k-points, 5,400-point k-mesh for the density of states): 15 s on 4 vCPUs (AMD EPYC)."]}}